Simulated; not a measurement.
{"formula": "Li2FeV(P2O7)2", "space_group": "P1", "property": "band gap", "method": {"name": "HSE06, without phonons or spin–orbit coupling", "program": "dft", "known_error": "In our tests on 44 magnetic insulators of 3d metals, HSE06 missed the measured gap, mostly an edge of absorption, by 0.7 eV on average, and was usually too wide."}, "notes": ["Excitations within a partly filled d shell can absorb light far below this gap.", "Coordinates of k are in the reciprocal axes of the conventional cell.", "The remaining notes are on the crystal's structure and ground state.", "r²SCAN+U can choose the wrong magnetic order, or give one to a crystal that really has none."], "caution": "The crystal's structure or ground state is in some doubt; see the notes after the results.", "structure": {"cell": {"a": 4.828, "b": 6.983, "c": 8.13, "alpha": 89.52, "beta": 89.78, "gamma": 70.92}, "sites": [["Li", "1a", 0, 0, 0], ["Li", "1a", 0.35, 0.6641, 0.5005], ["Fe", "1a", 0.3926, 0.5977, 0.1403], ["V", "1a", 0.9603, 0.0594, 0.6397], ["P", "1a", 0.3881, 0.2467, 0.4244], ["P", "1a", 0.5777, 0.8072, 0.8207], ["P", "1a", 0.773, 0.8549, 0.3187], ["P", "1a", 0.9683, 0.4143, 0.9258], ["O", "1a", 0.0414, 0.2129, 0.8394], ["O", "1a", 0.1226, 0.1858, 0.4639], ["O", "1a", 0.2367, 0.4716, 0.9643], ["O", "1a", 0.309, 0.4511, 0.3375], ["O", "1a", 0.363, 0.8503, 0.6777], ["O", "1a", 0.4227, 0.8216, 0.9855], ["O", "1a", 0.5666, 0.7312, 0.32], ["O", "1a", 0.5733, 0.2452, 0.576], ["O", "1a", 0.5798, 0.0888, 0.2916], ["O", "1a", 0.7823, 0.4195, 0.0784], ["O", "1a", 0.7752, 0.5766, 0.7934], ["O", "1a", 0.7811, 0.934, 0.8182], ["O", "1a", 0.9294, 0.8401, 0.4826], ["O", "1a", 0.9837, 0.8118, 0.174]], "relaxed_in": "r²SCAN+U (U = 2.5 eV on Fe and 1 eV on V)", "starting_structure": "a calculated one from the Materials Project"}, "values": {"band_gap_eV": 2.62, "gap_type": "direct", "valence_top_at": "zone-boundary point k = (0.5, 0.5, 0.5)", "conduction_bottom_at": "zone-boundary point k = (0.5, 0.5, 0.5)", "least_direct_gap_eV": 2.62, "sizes_of_the_largest_moments_within_atomic_spheres_μB": {"Fe": 4.08, "V": 1.55}}, "ground_state": {"method": "r²SCAN+U", "program": "dft", "energy_above_hull_meV_per_atom": 0, "band_gap_eV": 1.39, "magnetic_order": "ferrimagnetic", "kind_of_order_is_decided_in_this_method": false}, "notes_on_the_results": {"notes": ["Both edges belong to the minority spin.", "The remaining notes are on the crystal's structure and ground state.", "The magnetic order is undecided, since the lowest states are too close to rank with confidence."]}, "run_times": {"this_property": ["HSE06 single point with band energies (22 atoms, 30 k-points, bands at 8 k-points, spin-polarised): 2.0 min on 16 vCPUs (AMD EPYC)."]}}